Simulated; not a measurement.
{"series": "Oxygen vacancies in whole cells of amorphous In–Ga–Zn oxides with Ga:Zn = 2:1", "what_changes": "In's share of the cations, and the rate of cooling where the members' names differ in it", "about": "These values are gathered from the members' own records, and the series may have further members that aren't given here. A pair of members is compared in the methods that have both. The methods disagree on it if two put it in opposite orders, each by more than any stated margin, and it's otherwise too close to tell if one is within that margin. Signs are counted likewise. A percentage is null where the mean size is within the margin. Agreement between methods doesn't show that they're right.", "quantities": [{"quantity": "the mean over cells of the level (+2/0) between a cell's lowest forms, from the conduction edge, in eV", "methods_and_checks": ["Plane-wave PAW DFT, in periodic amorphous cells of about 72 metal atoms that a learned potential quenched and r²SCAN relaxed. r²SCAN found the structures, and the hybrids are single points there. DD-PBE0 has 1/ε∞ of exact exchange, and HISS is a double range-separated hybrid. \"HSE06, relaxed\" is no single point, but has each structure converged again in HSE06. The hybrids ran only at each cell's weightiest sites and saddles, of which there are mostly 10 to 25. The ionised vacancy's lowest site is the lowest of a search with a short anneal, net of any lasting gain that was found in the glass, and without changes that span the cell, which can lie lower. A neutral form counts only if it keeps its electrons, though one that gives them to the conduction band may lie lower. The methods share their cells, so they can agree on a difference that is only the cells' scatter, and the margin is only about one standard error of a difference. A formation energy has the Fermi level at the same method's conduction edge, with the atoms at rest, counts O from ½O₂ and H from ½H₂, and has Kumagai and Oba's correction for a charge's images, as the mean over the cell's converged structures at that charge. The level is the Fermi level at which the lowest forms that were found at the two charges tie, wherever they lie in the cell. It's counted from that edge, so one in the gap is negative. We found no measured thermodynamic level or formation energy of this defect in an amorphous film, so those and their trends with composition are unchecked. In crystalline ZnO, each method makes the vacancy deep, with no stable +1 charge, as is observed. Its filled level's depth there was 32% (1.0 eV) less than its absorption peak's energy in HSE06, which misses our bar of 0.8 eV, and 9 to 11% less in DD-PBE0 and HISS. With no bar set, 53 neutral vacancies' filled levels in amorphous InGaZnO₄ were compared with the mean optical depths of states in two sorts of transistor, which were put down to vacancies only by comparison with DFT. On average HSE06's were 17 and 31% too shallow, DD-PBE0's 36 and 13% too deep, and HISS's within 15%. HSE06's gap of amorphous InGaZnO₄ is 21% under measured ones, and DD-PBE0's and HISS's are 8 to 9% over."], "members": [{"member": "In:Ga:Zn = 0:2:1, cooled at 10 K/ps", "note": "8 cells have it, and the standard error is about 0.08.", "r²SCAN": -0.05, "HSE06": -0.3, "DD-PBE0": -0.81, "HISS": -0.55, "HSE06, relaxed": -0.32}, {"member": "In:Ga:Zn = 1:2:1, cooled at 10 K/ps", "note": "8 cells have it, and the standard error is about 0.07.", "r²SCAN": 0.29, "HSE06": 0.07, "DD-PBE0": -0.36, "HISS": -0.22, "HSE06, relaxed": 0.02}, {"member": "In:Ga:Zn = 3:2:1, cooled at 10 K/ps", "note": "8 cells have it, and the standard error is about 0.07.", "r²SCAN": 0.35, "HSE06": 0.21, "DD-PBE0": -0.15, "HISS": -0.03, "HSE06, relaxed": 0.17}], "agreement": {"margin": 0.11, "all methods": {"on_each_member's_sign": {"agree": 0, "disagree": 2, "too_close_to_tell": 1}, "on_each_pair's_order": {"agree": 2, "disagree": 0, "too_close_to_tell": 1}}, "HSE06 against r²SCAN": {"on_each_member's_sign": {"agree": 1, "disagree": 0, "too_close_to_tell": 2}, "on_each_pair's_order": {"agree": 2, "disagree": 0, "too_close_to_tell": 1}, "mean_difference": -0.203, "mean_absolute_difference_as_percent_of_the_mean_size": 88.4, "mean_absolute_difference_in_changes_between_members_as_percent_of_their_mean_size": 27.5}, "DD-PBE0 against r²SCAN": {"on_each_member's_sign": {"agree": 0, "disagree": 2, "too_close_to_tell": 1}, "on_each_pair's_order": {"agree": 2, "disagree": 0, "too_close_to_tell": 1}, "mean_difference": -0.637, "mean_absolute_difference_as_percent_of_the_mean_size": 276.8, "mean_absolute_difference_in_changes_between_members_as_percent_of_their_mean_size": 65.0}, "HISS against r²SCAN": {"on_each_member's_sign": {"agree": 0, "disagree": 1, "too_close_to_tell": 2}, "on_each_pair's_order": {"agree": 2, "disagree": 0, "too_close_to_tell": 1}, "mean_difference": -0.463, "mean_absolute_difference_as_percent_of_the_mean_size": 201.4, "mean_absolute_difference_in_changes_between_members_as_percent_of_their_mean_size": 32.5}, "HSE06, relaxed against r²SCAN": {"on_each_member's_sign": {"agree": 1, "disagree": 0, "too_close_to_tell": 2}, "on_each_pair's_order": {"agree": 2, "disagree": 0, "too_close_to_tell": 1}, "mean_difference": -0.24, "mean_absolute_difference_as_percent_of_the_mean_size": 104.3, "mean_absolute_difference_in_changes_between_members_as_percent_of_their_mean_size": 22.5}}}, {"quantity": "the mean over cells of a cell's lowest formation energy at charge +2, with the Fermi level at the conduction edge, in eV", "methods_and_checks": ["Plane-wave PAW DFT, in periodic amorphous cells of about 72 metal atoms that a learned potential quenched and r²SCAN relaxed. r²SCAN found the structures, and the hybrids are single points there. DD-PBE0 has 1/ε∞ of exact exchange, and HISS is a double range-separated hybrid. \"HSE06, relaxed\" is no single point, but has each structure converged again in HSE06. The hybrids ran only at each cell's weightiest sites and saddles, of which there are mostly 10 to 25. The ionised vacancy's lowest site is the lowest of a search with a short anneal, net of any lasting gain that was found in the glass, and without changes that span the cell, which can lie lower. A neutral form counts only if it keeps its electrons, though one that gives them to the conduction band may lie lower. The methods share their cells, so they can agree on a difference that is only the cells' scatter, and the margin is only about one standard error of a difference. A formation energy has the Fermi level at the same method's conduction edge, with the atoms at rest, counts O from ½O₂ and H from ½H₂, and has Kumagai and Oba's correction for a charge's images, as the mean over the cell's converged structures at that charge. The level is the Fermi level at which the lowest forms that were found at the two charges tie, wherever they lie in the cell. It's counted from that edge, so one in the gap is negative. We found no measured thermodynamic level or formation energy of this defect in an amorphous film, so those and their trends with composition are unchecked. In crystalline ZnO, each method makes the vacancy deep, with no stable +1 charge, as is observed. Its filled level's depth there was 32% (1.0 eV) less than its absorption peak's energy in HSE06, which misses our bar of 0.8 eV, and 9 to 11% less in DD-PBE0 and HISS. With no bar set, 53 neutral vacancies' filled levels in amorphous InGaZnO₄ were compared with the mean optical depths of states in two sorts of transistor, which were put down to vacancies only by comparison with DFT. On average HSE06's were 17 and 31% too shallow, DD-PBE0's 36 and 13% too deep, and HISS's within 15%. HSE06's gap of amorphous InGaZnO₄ is 21% under measured ones, and DD-PBE0's and HISS's are 8 to 9% over."], "members": [{"member": "In:Ga:Zn = 0:2:1, cooled at 10 K/ps", "note": "8 cells have it, and the standard error is about 0.11.", "r²SCAN": 3.03, "HSE06": 3.37, "DD-PBE0": 4.53, "HISS": 4.27, "HSE06, relaxed": 3.42}, {"member": "In:Ga:Zn = 1:2:1, cooled at 10 K/ps", "note": "8 cells have it, and the standard error is about 0.10.", "r²SCAN": 2.16, "HSE06": 2.38, "DD-PBE0": 3.31, "HISS": 3.3, "HSE06, relaxed": 2.45}, {"member": "In:Ga:Zn = 3:2:1, cooled at 10 K/ps", "note": "8 cells have it, and the standard error is about 0.09.", "r²SCAN": 1.84, "HSE06": 1.89, "DD-PBE0": 2.64, "HISS": 2.75, "HSE06, relaxed": 1.98}], "agreement": {"margin": 0.16, "all methods": {"on_each_member's_sign": {"agree": 3, "disagree": 0}, "on_each_pair's_order": {"agree": 3, "disagree": 0}}, "HSE06 against r²SCAN": {"on_each_member's_sign": {"agree": 3, "disagree": 0}, "on_each_pair's_order": {"agree": 3, "disagree": 0}, "mean_difference": 0.203, "mean_absolute_difference_as_percent_of_the_mean_size": 8.7, "mean_absolute_difference_in_changes_between_members_as_percent_of_their_mean_size": 24.4}, "DD-PBE0 against r²SCAN": {"on_each_member's_sign": {"agree": 3, "disagree": 0}, "on_each_pair's_order": {"agree": 3, "disagree": 0}, "mean_difference": 1.15, "mean_absolute_difference_as_percent_of_the_mean_size": 49.1, "mean_absolute_difference_in_changes_between_members_as_percent_of_their_mean_size": 58.8}, "HISS against r²SCAN": {"on_each_member's_sign": {"agree": 3, "disagree": 0}, "on_each_pair's_order": {"agree": 3, "disagree": 0}, "mean_difference": 1.1, "mean_absolute_difference_as_percent_of_the_mean_size": 46.8, "mean_absolute_difference_in_changes_between_members_as_percent_of_their_mean_size": 27.7}, "HSE06, relaxed against r²SCAN": {"on_each_member's_sign": {"agree": 3, "disagree": 0}, "on_each_pair's_order": {"agree": 3, "disagree": 0}, "mean_difference": 0.273, "mean_absolute_difference_as_percent_of_the_mean_size": 11.7, "mean_absolute_difference_in_changes_between_members_as_percent_of_their_mean_size": 21.0}}}, {"quantity": "the mean over cells of a cell's lowest formation energy at charge 0, with the Fermi level at the conduction edge, in eV", "methods_and_checks": ["Plane-wave PAW DFT, in periodic amorphous cells of about 72 metal atoms that a learned potential quenched and r²SCAN relaxed. r²SCAN found the structures, and the hybrids are single points there. DD-PBE0 has 1/ε∞ of exact exchange, and HISS is a double range-separated hybrid. \"HSE06, relaxed\" is no single point, but has each structure converged again in HSE06. The hybrids ran only at each cell's weightiest sites and saddles, of which there are mostly 10 to 25. The ionised vacancy's lowest site is the lowest of a search with a short anneal, net of any lasting gain that was found in the glass, and without changes that span the cell, which can lie lower. A neutral form counts only if it keeps its electrons, though one that gives them to the conduction band may lie lower. The methods share their cells, so they can agree on a difference that is only the cells' scatter, and the margin is only about one standard error of a difference. A formation energy has the Fermi level at the same method's conduction edge, with the atoms at rest, counts O from ½O₂ and H from ½H₂, and has Kumagai and Oba's correction for a charge's images, as the mean over the cell's converged structures at that charge. The level is the Fermi level at which the lowest forms that were found at the two charges tie, wherever they lie in the cell. It's counted from that edge, so one in the gap is negative. We found no measured thermodynamic level or formation energy of this defect in an amorphous film, so those and their trends with composition are unchecked. In crystalline ZnO, each method makes the vacancy deep, with no stable +1 charge, as is observed. Its filled level's depth there was 32% (1.0 eV) less than its absorption peak's energy in HSE06, which misses our bar of 0.8 eV, and 9 to 11% less in DD-PBE0 and HISS. With no bar set, 53 neutral vacancies' filled levels in amorphous InGaZnO₄ were compared with the mean optical depths of states in two sorts of transistor, which were put down to vacancies only by comparison with DFT. On average HSE06's were 17 and 31% too shallow, DD-PBE0's 36 and 13% too deep, and HISS's within 15%. HSE06's gap of amorphous InGaZnO₄ is 21% under measured ones, and DD-PBE0's and HISS's are 8 to 9% over."], "members": [{"member": "In:Ga:Zn = 0:2:1, cooled at 10 K/ps", "note": "8 cells have it, and the standard error is about 0.06.", "r²SCAN": 2.93, "HSE06": 2.78, "DD-PBE0": 2.9, "HISS": 3.17, "HSE06, relaxed": 2.78}, {"member": "In:Ga:Zn = 1:2:1, cooled at 10 K/ps", "note": "8 cells have it, and the standard error is about 0.06.", "r²SCAN": 2.75, "HSE06": 2.53, "DD-PBE0": 2.6, "HISS": 2.86, "HSE06, relaxed": 2.49}, {"member": "In:Ga:Zn = 3:2:1, cooled at 10 K/ps", "note": "8 cells have it, and the standard error is about 0.13.", "r²SCAN": 2.55, "HSE06": 2.31, "DD-PBE0": 2.35, "HISS": 2.68, "HSE06, relaxed": 2.31}], "agreement": {"margin": 0.18, "all methods": {"on_each_member's_sign": {"agree": 3, "disagree": 0}, "on_each_pair's_order": {"agree": 1, "disagree": 0, "too_close_to_tell": 2}}, "HSE06 against r²SCAN": {"on_each_member's_sign": {"agree": 3, "disagree": 0}, "on_each_pair's_order": {"agree": 2, "disagree": 0, "too_close_to_tell": 1}, "mean_difference": -0.203, "mean_absolute_difference_as_percent_of_the_mean_size": 7.4, "mean_absolute_difference_in_changes_between_members_as_percent_of_their_mean_size": 23.7}, "DD-PBE0 against r²SCAN": {"on_each_member's_sign": {"agree": 3, "disagree": 0}, "on_each_pair's_order": {"agree": 2, "disagree": 0, "too_close_to_tell": 1}, "mean_difference": -0.127, "mean_absolute_difference_as_percent_of_the_mean_size": 4.6, "mean_absolute_difference_in_changes_between_members_as_percent_of_their_mean_size": 44.7}, "HISS against r²SCAN": {"on_each_member's_sign": {"agree": 3, "disagree": 0}, "on_each_pair's_order": {"agree": 1, "disagree": 0, "too_close_to_tell": 2}, "mean_difference": 0.16, "mean_absolute_difference_as_percent_of_the_mean_size": 5.8, "mean_absolute_difference_in_changes_between_members_as_percent_of_their_mean_size": 34.2}, "HSE06, relaxed against r²SCAN": {"on_each_member's_sign": {"agree": 3, "disagree": 0}, "on_each_pair's_order": {"agree": 1, "disagree": 0, "too_close_to_tell": 2}, "mean_difference": -0.217, "mean_absolute_difference_as_percent_of_the_mean_size": 7.9, "mean_absolute_difference_in_changes_between_members_as_percent_of_their_mean_size": 28.9}}}, {"quantity": "the mean over cells of the long-range barrier at charge +2, in eV", "methods_and_checks": ["Plane-wave PAW DFT, in periodic amorphous cells of about 72 metal atoms that a learned potential quenched and r²SCAN relaxed. r²SCAN found the structures, and the hybrids are single points there. DD-PBE0 has 1/ε∞ of exact exchange, and HISS is a double range-separated hybrid. \"HSE06, relaxed\" is no single point, but has each structure converged again in HSE06. The hybrids ran only at each cell's weightiest sites and saddles, of which there are mostly 10 to 25. The ionised vacancy's lowest site is the lowest of a search with a short anneal, net of any lasting gain that was found in the glass, and without changes that span the cell, which can lie lower. A neutral form counts only if it keeps its electrons, though one that gives them to the conduction band may lie lower. The methods share their cells, so they can agree on a difference that is only the cells' scatter, and the margin is only about one standard error of a difference. D is the diffusivity of one defect of charge +2 on a cell's network of hops, and the barrier is that of the lowest way across it. D is the vacancy's, as the net flow of O that it carries, and not a tracer's. D at the edge is for the Fermi level at the conduction edge, if the ionised vacancy freely becomes the cell's lowest neutral one, which is assumed not to move. That one's hops would raise it, and a lower neutral form would lower it. It leaves out the charge +1, and the change in vibrations between those two. We found no measured barrier or rate that is known to be this defect's, so these values are unchecked. Models of films' anneals and transistors' drift that were built on like calculations have missed their tests against measurements."], "members": [{"member": "In:Ga:Zn = 0:2:1, cooled at 10 K/ps", "note": "8 cells have it, and the standard error is about 0.10.", "r²SCAN": 1.56, "HSE06": 1.62, "DD-PBE0": 1.7, "HISS": 1.87, "HSE06, relaxed": 1.62}, {"member": "In:Ga:Zn = 1:2:1, cooled at 10 K/ps", "note": "8 cells have it, and the standard error is about 0.08.", "r²SCAN": 1.52, "HSE06": 1.56, "DD-PBE0": 1.57, "HISS": 1.67, "HSE06, relaxed": 1.56}, {"member": "In:Ga:Zn = 3:2:1, cooled at 10 K/ps", "note": "8 cells have it, and the standard error is about 0.07.", "r²SCAN": 1.27, "HSE06": 1.41, "DD-PBE0": 1.44, "HISS": 1.64, "HSE06, relaxed": 1.41}], "agreement": {"margin": 0.14, "all methods": {"on_each_member's_sign": {"agree": 3, "disagree": 0}, "on_each_pair's_order": {"agree": 1, "disagree": 0, "too_close_to_tell": 2}}, "HSE06 against r²SCAN": {"on_each_member's_sign": {"agree": 3, "disagree": 0}, "on_each_pair's_order": {"agree": 2, "disagree": 0, "too_close_to_tell": 1}, "mean_difference": 0.08, "mean_absolute_difference_as_percent_of_the_mean_size": 5.5, "mean_absolute_difference_in_changes_between_members_as_percent_of_their_mean_size": 34.5}, "DD-PBE0 against r²SCAN": {"on_each_member's_sign": {"agree": 3, "disagree": 0}, "on_each_pair's_order": {"agree": 1, "disagree": 0, "too_close_to_tell": 2}, "mean_difference": 0.12, "mean_absolute_difference_as_percent_of_the_mean_size": 8.3, "mean_absolute_difference_in_changes_between_members_as_percent_of_their_mean_size": 41.4}, "HISS against r²SCAN": {"on_each_member's_sign": {"agree": 3, "disagree": 0}, "on_each_pair's_order": {"agree": 1, "disagree": 0, "too_close_to_tell": 2}, "mean_difference": 0.277, "mean_absolute_difference_as_percent_of_the_mean_size": 19.1, "mean_absolute_difference_in_changes_between_members_as_percent_of_their_mean_size": 75.9}, "HSE06, relaxed against r²SCAN": {"on_each_member's_sign": {"agree": 3, "disagree": 0}, "on_each_pair's_order": {"agree": 2, "disagree": 0, "too_close_to_tell": 1}, "mean_difference": 0.08, "mean_absolute_difference_as_percent_of_the_mean_size": 5.5, "mean_absolute_difference_in_changes_between_members_as_percent_of_their_mean_size": 34.5}}}, {"quantity": "the mean over cells of the formation energy at charge +2 at the top of the lowest way of hops across a cell, with the Fermi level at the conduction edge, in eV", "methods_and_checks": ["Plane-wave PAW DFT, in periodic amorphous cells of about 72 metal atoms that a learned potential quenched and r²SCAN relaxed. r²SCAN found the structures, and the hybrids are single points there. DD-PBE0 has 1/ε∞ of exact exchange, and HISS is a double range-separated hybrid. \"HSE06, relaxed\" is no single point, but has each structure converged again in HSE06. The hybrids ran only at each cell's weightiest sites and saddles, of which there are mostly 10 to 25. The ionised vacancy's lowest site is the lowest of a search with a short anneal, net of any lasting gain that was found in the glass, and without changes that span the cell, which can lie lower. A neutral form counts only if it keeps its electrons, though one that gives them to the conduction band may lie lower. The methods share their cells, so they can agree on a difference that is only the cells' scatter, and the margin is only about one standard error of a difference. A formation energy has the Fermi level at the same method's conduction edge, with the atoms at rest, counts O from ½O₂ and H from ½H₂, and has Kumagai and Oba's correction for a charge's images, as the mean over the cell's converged structures at that charge. The level is the Fermi level at which the lowest forms that were found at the two charges tie, wherever they lie in the cell. It's counted from that edge, so one in the gap is negative. We found no measured barrier or rate that is known to be this defect's, so these values are unchecked. Models of films' anneals and transistors' drift that were built on like calculations have missed their tests against measurements."], "members": [{"member": "In:Ga:Zn = 0:2:1, cooled at 10 K/ps", "note": "8 cells have it, and the standard error is about 0.06.", "r²SCAN": 4.59, "HSE06": 4.99, "DD-PBE0": 6.23, "HISS": 6.15, "HSE06, relaxed": 5.04}, {"member": "In:Ga:Zn = 1:2:1, cooled at 10 K/ps", "note": "8 cells have it, and the standard error is about 0.12.", "r²SCAN": 3.68, "HSE06": 3.94, "DD-PBE0": 4.89, "HISS": 4.97, "HSE06, relaxed": 4.0}, {"member": "In:Ga:Zn = 3:2:1, cooled at 10 K/ps", "note": "8 cells have it, and the standard error is about 0.07.", "r²SCAN": 3.12, "HSE06": 3.31, "DD-PBE0": 4.08, "HISS": 4.39, "HSE06, relaxed": 3.38}], "agreement": {"margin": 0.16, "all methods": {"on_each_member's_sign": {"agree": 3, "disagree": 0}, "on_each_pair's_order": {"agree": 3, "disagree": 0}}, "HSE06 against r²SCAN": {"on_each_member's_sign": {"agree": 3, "disagree": 0}, "on_each_pair's_order": {"agree": 3, "disagree": 0}, "mean_difference": 0.283, "mean_absolute_difference_as_percent_of_the_mean_size": 7.5, "mean_absolute_difference_in_changes_between_members_as_percent_of_their_mean_size": 14.3}, "DD-PBE0 against r²SCAN": {"on_each_member's_sign": {"agree": 3, "disagree": 0}, "on_each_pair's_order": {"agree": 3, "disagree": 0}, "mean_difference": 1.27, "mean_absolute_difference_as_percent_of_the_mean_size": 33.5, "mean_absolute_difference_in_changes_between_members_as_percent_of_their_mean_size": 46.3}, "HISS against r²SCAN": {"on_each_member's_sign": {"agree": 3, "disagree": 0}, "on_each_pair's_order": {"agree": 3, "disagree": 0}, "mean_difference": 1.37, "mean_absolute_difference_as_percent_of_the_mean_size": 36.2}, "HSE06, relaxed against r²SCAN": {"on_each_member's_sign": {"agree": 3, "disagree": 0}, "on_each_pair's_order": {"agree": 3, "disagree": 0}, "mean_difference": 0.343, "mean_absolute_difference_as_percent_of_the_mean_size": 9.0, "mean_absolute_difference_in_changes_between_members_as_percent_of_their_mean_size": 12.9}}}, {"quantity": "the mean over cells of log10 of D, in cm²/s, at 300 °C", "methods_and_checks": ["Plane-wave PAW DFT, in periodic amorphous cells of about 72 metal atoms that a learned potential quenched and r²SCAN relaxed. r²SCAN found the structures, and the hybrids are single points there. DD-PBE0 has 1/ε∞ of exact exchange, and HISS is a double range-separated hybrid. \"HSE06, relaxed\" is no single point, but has each structure converged again in HSE06. The hybrids ran only at each cell's weightiest sites and saddles, of which there are mostly 10 to 25. The ionised vacancy's lowest site is the lowest of a search with a short anneal, net of any lasting gain that was found in the glass, and without changes that span the cell, which can lie lower. A neutral form counts only if it keeps its electrons, though one that gives them to the conduction band may lie lower. The methods share their cells, so they can agree on a difference that is only the cells' scatter, and the margin is only about one standard error of a difference. D is the diffusivity of one defect of charge +2 on a cell's network of hops, and the barrier is that of the lowest way across it. D is the vacancy's, as the net flow of O that it carries, and not a tracer's. D at the edge is for the Fermi level at the conduction edge, if the ionised vacancy freely becomes the cell's lowest neutral one, which is assumed not to move. That one's hops would raise it, and a lower neutral form would lower it. It leaves out the charge +1, and the change in vibrations between those two. We found no measured barrier or rate that is known to be this defect's, so these values are unchecked. Models of films' anneals and transistors' drift that were built on like calculations have missed their tests against measurements."], "members": [{"member": "In:Ga:Zn = 0:2:1, cooled at 10 K/ps", "note": "8 cells have it, and the standard error is about 0.8.", "r²SCAN": -14.7, "HSE06": -15.2, "HSE06, relaxed": -15.1}, {"member": "In:Ga:Zn = 1:2:1, cooled at 10 K/ps", "note": "8 cells have it, and the standard error is about 0.7.", "r²SCAN": -15.0, "HSE06": -15.0, "DD-PBE0": -15.2, "HSE06, relaxed": -15.0}, {"member": "In:Ga:Zn = 3:2:1, cooled at 10 K/ps", "note": "8 cells have it, and the standard error is about 0.5.", "r²SCAN": -12.3, "HSE06": -13.2, "DD-PBE0": -13.4, "HISS": -14.9, "HSE06, relaxed": -13.2}]}, {"quantity": "the mean over cells of log10 of D at the edge, in cm²/s, at 300 °C", "methods_and_checks": ["Plane-wave PAW DFT, in periodic amorphous cells of about 72 metal atoms that a learned potential quenched and r²SCAN relaxed. r²SCAN found the structures, and the hybrids are single points there. DD-PBE0 has 1/ε∞ of exact exchange, and HISS is a double range-separated hybrid. \"HSE06, relaxed\" is no single point, but has each structure converged again in HSE06. The hybrids ran only at each cell's weightiest sites and saddles, of which there are mostly 10 to 25. The ionised vacancy's lowest site is the lowest of a search with a short anneal, net of any lasting gain that was found in the glass, and without changes that span the cell, which can lie lower. A neutral form counts only if it keeps its electrons, though one that gives them to the conduction band may lie lower. The methods share their cells, so they can agree on a difference that is only the cells' scatter, and the margin is only about one standard error of a difference. D is the diffusivity of one defect of charge +2 on a cell's network of hops, and the barrier is that of the lowest way across it. D is the vacancy's, as the net flow of O that it carries, and not a tracer's. D at the edge is for the Fermi level at the conduction edge, if the ionised vacancy freely becomes the cell's lowest neutral one, which is assumed not to move. That one's hops would raise it, and a lower neutral form would lower it. It leaves out the charge +1, and the change in vibrations between those two. We found no measured barrier or rate that is known to be this defect's, so these values are unchecked. Models of films' anneals and transistors' drift that were built on like calculations have missed their tests against measurements."], "members": [{"member": "In:Ga:Zn = 0:2:1, cooled at 10 K/ps", "note": "8 cells have it, and the standard error is about 0.7."}, {"member": "In:Ga:Zn = 1:2:1, cooled at 10 K/ps", "note": "8 cells have it, and the standard error is about 0.9.", "r²SCAN": -15.0, "HSE06": -15.6}, {"member": "In:Ga:Zn = 3:2:1, cooled at 10 K/ps", "note": "8 cells have it, and the standard error is about 0.6.", "r²SCAN": -12.3, "HSE06": -13.3, "HSE06, relaxed": -13.4}]}]}